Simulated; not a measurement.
{"formula": "YVO4", "space_group": "I4_1/amd", "property": "the gap in a hybrid made for molecules, with unscreened exchange at long range", "method": {"name": "a long-range corrected hybrid, starting from the crystal as relaxed in r²SCAN", "program": "dft", "settings": {"hybrid": "CAM-B3LYP"}, "run_in": "CAM-B3LYP", "as_run": ["The DFT code calculated the crystal as relaxed in r²SCAN, with no atom moved, in CAM-B3LYP, which has 19% exact exchange at short range and 65% at long range, with parameters fitted to molecules."], "in_general": "CAM-B3LYP (Yanai et al., 2004) and LC-ωPBE (Vydrov and Scuseria, 2006) lack a crystal's screening. Spin–orbit coupling and zero-point motion are left out. Allowing for those, in our tests CAM-B3LYP's gaps were 1 to 3 eV too wide in semiconductors and main-group oxides, and LC-ωPBE's 4 to 5, reaching 5 and 7 with partly filled d shells. CAM-B3LYP was within about 1 eV in alkali halides and alkaline-earth fluorides. The DFT code gives the levels and the moments. Our own scripts find the band edges, taking levels between the k-mesh's points from a like hybrid of shorter range."}, "notes": ["The DFT code calculated the crystal as relaxed in r²SCAN, with no atom moved, in CAM-B3LYP, which has 19% exact exchange at short range and 65% at long range, with parameters fitted to molecules."], "values": {"band_gap_by_CAM-B3LYP_in_eV": 7.63}, "structure": {"origin_choice": 2, "cell": {"a": 7.129, "c": 6.284}, "sites": [["Y", "4a", 0, 0.75, 0.125], ["V", "4b", 0, 0.25, 0.375], ["O", "16h", 0, 0.066, 0.2014]], "relaxed_in": "r²SCAN", "starting_structure": "a measured one from the Crystallography Open Database"}, "notes_on_the_results": {"notes": ["Band gap (CAM-B3LYP): 7.63 eV, direct, at Γ. r²SCAN's own gap is 3.34 eV, and direct."]}, "run_times": {"this_calculation": ["CAM-B3LYP single point (12 atoms, 32 k-points): 9 s on 16 vCPUs (AMD EPYC).", "The DFT code, double-range-separated hybrid single point with band energies (12 atoms, 32 k-points, bands at 1 k-point): 11 s on 16 vCPUs (AMD EPYC).", "Together these used 5.3 vCPU-minutes."]}}